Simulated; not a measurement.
{"formula": "NaMnPO4", "space_group": "Cmcm", "property": "refractive index and optical absorption", "method": {"name": "r²SCAN+U by independent particles, moved to HSE06's gap, without excitons, local fields, phonons or spin–orbit coupling", "program": "dft", "known_error": "We have no test on magnets, and in our tests on 54 other crystals with direct gaps over 1.2 eV, it missed the refractive index measured below the gap by 3% on average."}, "notes": ["In a magnet one shift for all transitions is crude, and those within an ion's own shell, which colour many such crystals, are missing.", "The onsets share the error of HSE06's gap. We have no test on such salts of divalent manganese, and in our tests on ten ionic halides without moments, to which it gave 4 to 6 eV, HSE06 was 1.1 to 2.6 eV narrower than the measured band gap.", "The remaining notes are on the crystal's structure and ground state.", "In our tests on oxides of divalent Mn or Ni, the gap in r²SCAN with a U was mostly too narrow, by up to 1.8 eV.", "r²SCAN+U can choose the wrong magnetic order, or give one to a crystal that really has none."], "caution": "The crystal's structure or ground state is in some doubt; see the notes after the results.", "values": {"refractive_index_at_long_wavelengths": 1.66, "electronic_permittivity": 2.76, "refractive_index_at_589_nm": 1.68, "refractive_index_at_589_nm_by_polarisation": {"along a": 1.66, "along b": 1.69, "along c": 1.68}, "birefringence_at_long_wavelengths": 0.024, "birefringence_at_589_nm": 0.026, "abbe_number": 63, "onset_of_direct_absorption_at_1_per_μm_eV": 6.03, "onset_above_band_gap_eV": 0.96, "onset_of_direct_absorption_at_10_per_μm_eV": 7.39, "direct_absorption_at_589_nm_per_μm": 0, "efficiency_of_an_ideal_solar_cell_0.5_μm_thick_by_direct_absorption_percent": 0.0}, "measured": ["Measured on NaMnPO4 (natrophilite, Pnma): refractive index 1.674 (single crystal, at 589 nm, middle principal value, natural mineral, minor Fe for Mn).", "Measured on NaMnPO4 (natrophilite, olivine type, Pnma): refractive index 1.674 (at 589 nm, middle principal value, natural mineral).", "Measured on NaMnPO4 (natrophilite, olivine type, Pnma): refractive index 1.684 (at 589 nm, greatest principal value, natural mineral).", "Measured on NaMnPO4 (natrophilite, Pnma): refractive index 1.674 (at 589 nm, middle principal value).", "Measured on NaMnPO4 (natrophilite, Pnma): refractive index 1.684 (at 589 nm, greatest principal value).", "Measured on NaMnPO4 (natrophilite, Pnma): refractive index 1.684 (single crystal, at 589 nm, greatest principal value, natural mineral, minor Fe for Mn)."], "structure": {"cell": {"a": 5.445, "b": 8.552, "c": 6.849}, "sites": [["Na", "4c", 0, 0.3136, 0.25], ["Mn", "4a", 0, 0, 0], ["P", "4c", 0, 0.6591, 0.25], ["O", "8f", 0, 0.2382, 0.5679], ["O", "8g", 0.232, 0.5517, 0.25]], "relaxed_in": "r²SCAN+U (U = 1.7 eV on Mn)", "starting_structure": "a calculated one from the Open Quantum Materials Database"}, "ground_state": {"method": "r²SCAN+U", "program": "dft", "energy_above_hull_meV_per_atom": 12, "magnetic_order": "antiferromagnetic"}, "notes_on_the_results": {"notes": ["Every transition is moved up by 1.04 eV, which makes the least direct gap 5.50 eV, as in HSE06. The band gap in HSE06 is 5.07 eV, and without phonons nothing is absorbed between the two.", "The transition across r²SCAN+U's least direct gap, at Γ, is forbidden or nearly so: its Kane energy 2|p|²/m is under 0.01 eV. The first transition at that point whose mean Kane energy is 1 eV or more lies 2.11 eV higher.", "Direct absorption that is under 1 per μm, but can still matter in a thick piece, begins at the least direct gap of 5.50 eV.", "Some polarisation reaches 1 per μm at 6.01 eV, and at 6.16 eV all of them do, a spread of 0.15 eV. By axis, it is first reached at 6.16 eV along a, 6.01 eV along b and 6.02 eV along c.", "Up to 13 eV, the mean ε₂, smoothed by 0.1 eV, has a peak of 3.3 at 12.2 eV.", "The remaining notes are on the crystal's structure and ground state.", "The crystal lies 12 meV per atom above another structure of this formula, one from the Materials Project in space group Pnma.", "In rougher runs, whose k-points may differ, another magnetic order lies only 2.2 meV per Mn above the one that is given, and has a gap in r²SCAN+U that is about 0.4 eV narrower."]}, "run_times": {"this_property": ["HSE06 single point with band energies (14 atoms, 45 k-points, bands at 6 k-points, spin-polarised): 32 s on 16 vCPUs (Intel Xeon).", "r²SCAN+U single point with independent-particle optics (14 atoms, 240 k-points, 120-point k-mesh for the optics, 101 bands, k·p interpolation between the k-points, spin-polarised): 60 s on 16 vCPUs (Intel Xeon).", "r²SCAN+U single point with independent-particle optics (14 atoms, 240 k-points, 1 k-point for the optics, 33 empty bands, spin-polarised): 45 s on 16 vCPUs (Intel Xeon).", "Together these used 37 vCPU-minutes."]}}